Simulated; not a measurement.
{"formula": "KNa2P3O9", "space_group": "P-1", "property": "point defect", "of": {"defect": "interstitial K"}, "method": {"name": "HSE06 supercell at one k-point, with the atoms held where r²SCAN left them after a search in PBEsol, and corrected for its size", "program": "VASP 6.6.1, with our DFT code for the band gap and the permittivities, and pydefect 0.10.1 for the correction"}, "notes": ["Charges from +1 to −1 were calculated, in a supercell of 90 atoms whose images lie 10.8 Å apart. There, at one mean-value k-point, away from Γ, VASP relaxed seven defect structures with PBEsol, and then, with r²SCAN, the best at each charge that the defect held. A relaxation stops, often at its first step in the second functional, once it is predicted to gain under 4 meV more in the first or 8 meV in the second, and that gain is counted. One that runs out of steps may have up to 50 meV left. The size correction (after Kumagai and Oba) uses a static permittivity of 5.4 to 6.7 by axis.", "Only its likeliest places were calculated, so a lower one may have been missed. Only the nearest neighbours are listed, so longer bonds may be left out.", "The remaining notes are on the crystal's structure and ground state.", "The gap in r²SCAN is typically 20 to 30% too narrow, by our tests."], "caution": "Some of these results are doubtful; see the notes after them.", "values": {"host_band_gap_eV": 7.16, "stable_charges": null, "transition_levels": null}, "structure": {"cell": {"a": 6.728, "b": 6.878, "c": 9.449, "alpha": 86.91, "beta": 70.04, "gamma": 75.55}, "sites": [["K", "2i", 0.1588, 0.4648, 0.1628], ["Na", "2i", 0.2274, 0.9273, 0.8294], ["Na", "2i", 0.2851, 0.2166, 0.4869], ["P", "2i", 0.237, 0.7448, 0.4763], ["P", "2i", 0.2931, 0.9547, 0.1942], ["P", "2i", 0.3746, 0.3877, 0.7811], ["O", "2i", 0.0623, 0.6496, 0.5671], ["O", "2i", 0.1492, 0.8723, 0.3503], ["O", "2i", 0.1576, 0.0042, 0.0963], ["O", "2i", 0.248, 0.2659, 0.7386], ["O", "2i", 0.2583, 0.5785, 0.8697], ["O", "2i", 0.3326, 0.867, 0.548], ["O", "2i", 0.3943, 0.1067, 0.2294], ["O", "2i", 0.4317, 0.5682, 0.3662], ["O", "2i", 0.479, 0.7483, 0.1264]], "relaxed_in": "r²SCAN", "starting_structure": "a measured one from the Crystallography Open Database"}, "ground_state": {"method": "r²SCAN", "program": "our DFT code", "energy_above_hull_meV_per_atom": 1, "magnetic_order": "none"}, "notes_on_the_results": {"notes": ["VASP then ran HSE06 on three of the defect's structures and on the perfect cell, with the atoms held. Those are the states that were stable in r²SCAN or might become so, and the hybrid hasn't tested any other charge. The valence-band top is the perfect cell's highest level, moved by r²SCAN's step from its k-point to the true top, and the gap of 7.2 eV is HSE06's by our DFT code.", "The study in r²SCAN has these doubts. At a charge of 0 the electron is loosely trapped. In our tests such ones came out up to 1.1 eV deeper than in HSE06, so that charge's energy and levels aren't settled. A charge more negative than 0 would be unusual for this defect, and isn't counted. Whether a charge more negative than 0 is stable isn't known, since that turns on an energy that this method can't give. The hybrid ran only on its structures, so a level beside a charge of −1 isn't settled here either.", "As the Fermi level rises through the gap, the defect's charge seems to go from +1 to −1. (+1/−1) isn't settled, and came out 5.88 eV above the valence-band top and 1.28 eV below the conduction-band bottom. It takes more than one electron at once (negative U), and there the charge 0 lies 0.38 eV higher.", "Counting from the valence-band top, the study from r²SCAN's energies, in the same gap, has (+1/0) at 4.92 eV; (0/−1) unsettled at 6.58 eV. That study's energy at a charge of 0 isn't plain r²SCAN's, whose self-interaction tends to spread a carrier. The trapped electron's energy is taken from its orbital, as calculated in the same structure without that carrier. Not all of that study's levels are settled.", "At a charge of +1, it has 5 O at 2.45 to 2.88 Å, 2 Na at 2.94 Å, 1 P at 2.93 Å and 1 K at 2.97 Å. At a charge of −1, it has 6 O at 2.48 to 2.91 Å, 1 Na at 2.54 Å and 1 P at 2.91 Å, and one Na atom has moved 1.8 Å away from it.", "With self-interaction taken out, the study in r²SCAN traps an electron 2.24 eV from the conduction-band bottom, at a charge of 0. Methods can differ by half an eV or more on such a carrier, even on one structure.", "At a charge of −1 the defect has more electrons than its kind usually holds. The extra electrons may be trapped on the host's atoms beside it, and no run shows whether they would be lower if trapped far away.", "HSE06 often makes so wide a gap too narrow, by a few tenths of an eV or, in the widest, by over 2 eV, so levels may lie further from one edge or both than is given, and one just inside the true gap may be missed."], "on_the_method": {"known_error": "This sort of defect wasn't checked systematically, but donors' levels deeper than 0.1 eV were 0.3 eV from measured ones on average, and anion vacancies' 0.5 eV."}}, "run_times": {"this_property": ["Our DFT code, r²SCAN single point (30 atoms, 24 k-points): 23 s on 4 vCPUs (AMD EPYC).", "Our DFT code, HSE06 single point with band energies (30 atoms, 18 k-points, bands at 3 k-points): 2.1 min on 16 vCPUs (AMD EPYC).", "Our DFT code, r²SCAN single point with band energies (30 atoms, 60 k-points, bands at 4 k-points): 13 s on 16 vCPUs (AMD EPYC).", "Our DFT code, r²SCAN DFPT Γ-point phonons, permittivity and Born charges with their ground state (30 atoms, 24 k-points, further k-points of its own for the field's response): 87 s on 16 vCPUs (AMD EPYC).", "pydefect, finite-size charge corrections, 17 runs: 2 to 6 s each on 4 vCPUs, summing to 42 s.", "Its runs, timed or not, include those on the perfect crystal, and the semilocal search for the defect's structures."]}}